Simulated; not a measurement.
{"formula": "K2O", "space_group": "Fm-3m", "property": "dielectric response", "method": {"name": "r²SCAN perturbation theory, at 0 K", "program": "dft", "known_error": "In our tests against measurements, in r²SCAN, electronic permittivities of main-group and closed-shell compounds were typically 4% too high (65 crystals), and static ones under 20 were 4% off (85, mostly measured at room temperature)."}, "notes": ["The indices and the reflectance, at normal incidence, hold well below the gap and above the vibrations, and the polarisability is by Clausius and Mossotti's relation.", "The listed frequencies are harmonic, at Γ and transverse, with each degenerate set given once. Stability away from Γ wasn't calculated.", "The remaining notes are on the crystal's structure and ground state.", "The gap in r²SCAN is typically 20 to 30% too narrow, by our tests."], "structure": {"cell": {"a": 6.363}, "sites": [["K", "8c", 0.25, 0.25, 0.25], ["O", "4a", 0, 0, 0]], "relaxed_in": "r²SCAN", "starting_structure": "a measured one from the Crystallography Open Database"}, "values": {"static_permittivity": 7.94, "electronic_permittivity": 2.93, "ionic_permittivity": 5.01, "refractive_index": 1.71, "principal_refractive_indices": [1.712, 1.712, 1.712], "birefringence": 0.0, "reflectance_below_the_gap": 0.069, "electronic_polarisability_Å3_per_formula_unit": 6.02, "static_permittivity_tensor": [[7.94, 0, 0], [0, 7.94, 0], [0, 0, 7.94]], "electronic_permittivity_tensor": [[2.93, 0, 0], [0, 2.93, 0], [0, 0, 2.93]], "born_charges_e": [{"site": "K", "mean": 1.0}, {"site": "O", "mean": -2.01}], "infrared_active_frequencies_cm-1": [215], "permittivity_that_each_adds": [5.01], "other_optical_frequencies_cm-1": [157], "highest_polar_longitudinal_frequency_cm-1": 354}, "measured": ["Measured: static permittivity 16 (at 450 MHz)."], "ground_state": {"method": "r²SCAN", "program": "dft", "energy_above_hull_meV_per_atom": 0, "magnetic_order": "none"}, "notes_on_the_results": {"notes": ["The ions' part of the static permittivity comes from the vibration at 215 cm⁻¹, whose kinetic energy is 83% O and 17% K.", "The lowest optical vibration's kinetic energy is 100% K, and the highest one's 83% O and 17% K.", "The structure's symmetry forbids piezoelectricity."]}, "run_times": {"this_property": ["r²SCAN DFPT Γ-point phonons, permittivity and Born charges with their ground state (3 atoms, 6×6×6 k-mesh, further k-points of its own for the field's response): 11 s on 4 vCPUs (AMD EPYC)."]}}